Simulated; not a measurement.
{"subject": "A step of wet etching: the Si–H bond of Si(OH)–H on an edge of a ten-atom cage cut from silicon and capped with H, as on a (100) face, attacked in water by F⁻, with 3 further water molecules", "context": "The cluster is a free molecule that stands for one site of silicon, with no lattice to hold it. The etchant is met in ammonium fluoride and buffered HF. Clusters and etchants are crossed systematically, so this needn't be a workable etch, and one step's rate isn't a film's etch rate.", "cluster_smiles": "O[Si:1]1([H:2])[SiH]2[SiH2][SiH]3[SiH2][SiH]([SiH2]2)[SiH2][SiH]1[SiH2]3", "etchant_smiles": "[F-:3]", "numbered_atoms": "1 is the centre, 2 leaves it, and 3 or an atom like it attacks. Protons on N, O, S and halogens are free to move, so the names are of the starting forms.", "total_charge": -1, "method": {"search": "A learned potential (OrbMol-v2), with a correction for the solvent that we fitted to DFT, searched at random for the complexes, intermediates and saddles, with protons passing directly or by way of the other molecules. It kept only paths on which the named etchant breaks the named bond, though a water may bind the centre too, and which leave the cluster's other bonds whole. So an attack by another of the molecules, on another bond or on a capping group may be faster. Most of that search ran on a quicker network that we taught to copy the potential, which then refined the lowest. All structures are closed shells, so no path by way of radicals, or of the solid's own electrons and holes, was searched.", "structures_and_vibrations": "B3LYP-D4 in PySCF, in a C-PCM continuum of water with SMD's radii (but at least 2 Å for metals), then converged the lowest candidates, followed each saddle downhill to both its ends by relaxations in short steps, and gave the vibrations, by differences of its forces. Its basis is def2-SVP on H to F, and def2-TZVP on heavier atoms without the main groups' f functions, with diffuse functions on N, chalcogens and halogens. Every structure, vibration and energy here is from DFT or beyond. ", "energies": "Final energies are single points by PySCF, in the def2-TZVPD basis with density fitting, in SMD's continuum of water at 25 °C, with SMD18's radii for Br and I and at least 2 Å for each metal. Elements past Kr have def2's scalar-relativistic core potentials, and there is no other relativity, no spin–orbit coupling and no counterpoise correction. The second continuum is C-PCM, with 1.2 times the van der Waals radii (1.32 Å for H, and at least 2.4 Å for metals) and no surface tensions. The values in a vacuum are on the same structures. There most ions with two or more negative charges don't bind their last electrons, which only the basis holds in. CCSD(T) is a composite estimate of its basis limit in a vacuum, with ωB97M-V's solvation energy added: Hartree–Fock in quadruple zeta, MP2's correlation extrapolated from triple and quadruple zeta (both by PySCF), and Psi4's DLPNO-CCSD(T) less its local MP2 in triple zeta, with its normal cut-offs, but for a tight one on pairs and looser ones on triples. The bases are jun-cc-pV(n+d)Z for H, B to F and Al to Cl, cc-pwCVnZ for the d block, and aug-cc-pwCVnZ less its highest diffuse shell for the heavier p block, with core potentials from Cu on. The d block's outer cores and the heavier p block's d shells are correlated, and other cores are frozen. On 14 small reactions of ours, the local approximation was 0.014 eV (0.6% of their mean size) from canonical CCSD(T) on average, and at most 0.04 eV (3%), and bound every complex a little too weakly.", "charges_and_bond_orders": "Charges, Wiberg's bond orders (both in intrinsic atomic orbitals) and frontier levels are ωB97M-V's in SMD. Atoms are numbered by their lines in that point's own structure, and angles are in degrees.", "free_energies": "A free energy adds to each method's energy the zero-point and thermal terms of a rigid rotor and harmonic oscillator, with Grimme's free-rotor entropy for soft modes, at 1 mol/L. Each state is the lowest arrangement that was found for it, with no symmetry number or entropy of conformers, so values are for one bond. Changes of conformer and of hydrogen bonds, the moves of protons away from an intermediate's centre or within the reactants' and products' complexes, and a metal's uptake of water are all taken to be fast.", "barriers_and_rates": "The barrier is the largest rise in free energy along the path, from the separate reactants, their complex, or any intermediate that is reached before that rise's top. B3LYP-D4, with estimated thermal terms, judges which minima off the path are so reached. But where such a minimum seemed deep enough to raise the barrier, and its way in lay within about 30 kJ/mol of that top, ωB97M-V at 25 °C settles it for all methods. Every method's barrier is along the path that is lowest by ωB97M-V, which needn't be its own lowest. Rates are Eyring's, with no tunnelling or recrossing. The continuum is that of pure water at 25 °C at every temperature, which is a rough stand-in for a hot or concentrated bath, and its own entropy is counted in the energy. Bringing molecules together costs a gas's entropy here, so a barrier from the separate reactants probably grows too fast with temperature, by roughly 15 kJ/mol in 100 K, and these rates give no reliable activation energy."}, "known_errors": "These calculations missed their check against measurements, in every method. On 31 measured rates of molecules in water, ωB97M-V's barriers are 13 kJ/mol (17%) off on average, which is over a hundredfold in rate. It orders 49 of 53 clearly different pairs of molecules' rates rightly, but its differences are about as far off as the measured ones are large. Against 19 etch rates of Si, Ge and their compounds, each taken as one site's barrier, it's 27 kJ/mol (30%) off, and orders only 16 of 21 clear pairs rightly, so it doesn't predict selectivities. Its 22 activation energies are 30 kJ/mol (51%) too low on average. No molecule tested an oxidation, fluoride's attack on Si, or any bond of Si or Ge but Si–O, and nothing tested HfO₂, ZrO₂, a low-k film or any III–V compound but AlN. For Si–Si and Si–H bonds, ωB97M-V's barriers are 4 kJ/mol (5%) off on average against five etch rates of silicon, in baths with no oxidant. In our own tests, three new searches in place of the one, with an earlier and less thorough way of following them up, moved 102 barriers by 4 kJ/mol (6%) on average, 13 of them by over 10, and by at most 26. Converging and vibrating the structures again in a triple-zeta basis on every atom moved 21 smaller cases' barriers by 1.2 kJ/mol (1.4%) on average, and by at most 4. The forces leave out the grid's response. Adding it, on a finer grid, moved 34 structures' free energies by 0.3 kJ/mol on average (0.4% of a typical barrier), and by at most 3.", "separate_reactants": {"about": "The zero of every level is the cluster alone at 1 mol/L, and the etchant together with its waters at 1 mol/L, each in the continuum.", "cluster": {"centre": "Si2", "centre's_charge": 0.74, "centre's_neighbours": [{"atoms": "Si2–H13", "group": "H, which leaves", "length_ang": 1.492, "bond_order": 0.9, "charge": -0.15}, {"atoms": "Si2–O1", "group": "OH", "length_ang": 1.675, "bond_order": 0.75, "charge": -0.9, "hydrogen_bonds_accepted": 0, "angle_from_the_leaving_atom": 110}, {"atoms": "Si2–Si3", "group": "SiH(Si)(Si)", "length_ang": 2.344, "bond_order": 0.97, "charge": 0.01, "angle_from_the_leaving_atom": 110}, {"atoms": "Si2–Si10", "group": "SiH(Si)(Si)", "length_ang": 2.351, "bond_order": 0.94, "charge": -0.02, "angle_from_the_leaving_atom": 109}], "highest_filled_eV": -9.195, "lowest_empty_eV": 0.374}, "etchant_with_its_waters": {"molecules": "F⁻ + 3 H₂O", "highest_filled_eV": -11.043, "imaginary_modes_counted_as_real_per_cm": ["44i"]}}, "mechanism": "associative: the centre takes a new group, and the bond breaks afterwards", "lowest_path_found": [{"point": "the reactants' complex", "molecules": "Si₁₀H₁₆O + F⁻ + 3 H₂O", "free_energy_at_25_C_kJ_per_mol": {"ωB97M-V": 17.6, "PBE0-D3(BJ)": 14.8, "r²SCAN-D4": 10.9, "LC-ωPBE-D3(BJ)": 20.4, "ωB97M-V in C-PCM": 20.6}, "energy_without_thermal_terms_by_ωB97M-V_kJ_per_mol": -53.3, "centre": "Si2", "centre's_charge": 0.75, "centre's_neighbours": [{"atoms": "Si2–H3", "group": "H, which leaves", "length_ang": 1.493, "bond_order": 0.9, "charge": -0.15}, {"atoms": "Si2–O1", "group": "OH", "length_ang": 1.655, "bond_order": 0.78, "charge": -0.92, "hydrogen_bonds_accepted": 1, "angle_from_the_leaving_atom": 108}, {"atoms": "Si2–Si4", "group": "SiH(Si)(Si)", "length_ang": 2.352, "bond_order": 0.95, "charge": -0.02, "angle_from_the_leaving_atom": 108}, {"atoms": "Si2–Si11", "group": "SiH(Si)(Si)", "length_ang": 2.355, "bond_order": 0.94, "charge": -0.02, "angle_from_the_leaving_atom": 107}]}, {"point": "held point 1", "what": "No lower saddle was found for this part, in which Si2–F13 forms. In its place this is the structure relaxed with Si2–F13 held apart, from which DFT falls to the bonded side when it's let go.", "force_left_on_that_bond_eV_per_ang": 0.15, "free_energy_at_25_C_kJ_per_mol": {"ωB97M-V": 46.8, "PBE0-D3(BJ)": 55.9, "r²SCAN-D4": 49.1, "LC-ωPBE-D3(BJ)": 51.4, "ωB97M-V in C-PCM": 53.3}, "energy_without_thermal_terms_by_ωB97M-V_kJ_per_mol": -15.4, "centre": "Si2", "centre's_charge": 0.72, "centre's_neighbours": [{"atoms": "Si2–H3", "group": "H, which leaves", "length_ang": 1.48, "bond_order": 0.93, "charge": -0.12}, {"atoms": "Si2–O1", "group": "OH", "length_ang": 1.693, "bond_order": 0.71, "charge": -0.87, "hydrogen_bonds_accepted": 1, "angle_from_the_leaving_atom": 102}, {"atoms": "Si2–Si4", "group": "SiH(Si)(Si)", "length_ang": 2.348, "bond_order": 0.95, "charge": 0.0, "angle_from_the_leaving_atom": 114}, {"atoms": "Si2–Si11", "group": "SiH(Si)(Si)", "length_ang": 2.349, "bond_order": 0.95, "charge": -0.01, "angle_from_the_leaving_atom": 113}, {"atoms": "Si2–F13", "group": "F", "length_ang": 3.275, "bond_order": 0, "charge": -0.72, "hydrogen_bonds_accepted": 2, "angle_from_the_leaving_atom": 64}], "other_imaginary_modes_counted_as_real_per_cm": ["35i"]}, {"point": "intermediate 1", "what": "an adduct", "molecules": "Si₁₀H₁₆OF⁻ + 3 H₂O", "free_energy_at_25_C_kJ_per_mol": {"ωB97M-V": 25.2, "PBE0-D3(BJ)": 29.2, "r²SCAN-D4": 22.1, "LC-ωPBE-D3(BJ)": 44.9, "ωB97M-V in C-PCM": 18.8}, "energy_without_thermal_terms_by_ωB97M-V_kJ_per_mol": -49.5, "centre": "Si2", "centre's_charge": 1.05, "centre's_neighbours": [{"atoms": "Si2–H3", "group": "H, which leaves", "length_ang": 1.497, "bond_order": 0.84, "charge": -0.2}, {"atoms": "Si2–O1", "group": "OH", "length_ang": 1.69, "bond_order": 0.7, "charge": -0.88, "hydrogen_bonds_accepted": 1, "angle_from_the_leaving_atom": 120}, {"atoms": "Si2–Si4", "group": "SiH(Si)(Si)", "length_ang": 2.579, "bond_order": 0.65, "charge": -0.19, "angle_from_the_leaving_atom": 82}, {"atoms": "Si2–Si11", "group": "SiH(Si)(Si)", "length_ang": 2.361, "bond_order": 0.89, "charge": -0.05, "angle_from_the_leaving_atom": 121}, {"atoms": "Si2–F13", "group": "F", "length_ang": 1.746, "bond_order": 0.42, "charge": -0.68, "hydrogen_bonds_accepted": 0, "angle_from_the_leaving_atom": 90}]}, {"point": "saddle 1", "what": "Between the two ends of its descents, Si2–H3 breaks, H17 moves from O1 to O16 and H37 moves from O16 to H3.", "unstable_mode_per_cm": "859i", "that_mode_mostly_changes": ["O16–H37", "H3–H37"], "free_energy_at_25_C_kJ_per_mol": {"ωB97M-V": 86.4, "PBE0-D3(BJ)": 80.1, "r²SCAN-D4": 66.7, "LC-ωPBE-D3(BJ)": 92.8, "ωB97M-V in C-PCM": 80.0}, "energy_without_thermal_terms_by_ωB97M-V_kJ_per_mol": 21.9, "centre": "Si2", "centre's_charge": 1.08, "centre's_neighbours": [{"atoms": "Si2–H3", "group": "H₂, which leaves", "length_ang": 2.056, "bond_order": 0.23, "charge": -0.3}, {"atoms": "Si2–O1", "group": "OH", "length_ang": 1.668, "bond_order": 0.75, "charge": -0.89, "hydrogen_bonds_accepted": 1, "angle_from_the_leaving_atom": 86}, {"atoms": "Si2–Si4", "group": "SiH(Si)(Si)", "length_ang": 2.354, "bond_order": 0.9, "charge": -0.03, "angle_from_the_leaving_atom": 80}, {"atoms": "Si2–Si11", "group": "SiH(Si)(Si)", "length_ang": 2.353, "bond_order": 0.91, "charge": -0.01, "angle_from_the_leaving_atom": 79}, {"atoms": "Si2–F13", "group": "F", "length_ang": 1.686, "bond_order": 0.51, "charge": -0.63, "hydrogen_bonds_accepted": 0, "angle_from_the_leaving_atom": 179}], "other_changing_bonds": [{"atoms": "H3–H37", "length_ang": 0.996, "bond_order": 0.46}, {"atoms": "O16–H37", "length_ang": 1.259, "bond_order": 0.4}]}, {"point": "the products' complex", "molecules": "Si₁₀H₁₄OF⁻ + H₂ + 3 H₂O", "free_energy_at_25_C_kJ_per_mol": {"ωB97M-V": -44.7, "PBE0-D3(BJ)": -38.2, "r²SCAN-D4": -54.9, "LC-ωPBE-D3(BJ)": -32.9, "ωB97M-V in C-PCM": -50.3}, "energy_without_thermal_terms_by_ωB97M-V_kJ_per_mol": -89.2, "centre": "Si2", "centre's_charge": 1.19, "centre's_neighbours": [{"atoms": "Si2–H3", "group": "H₂, which leaves", "length_ang": 4.009, "bond_order": 0, "charge": 0.0}, {"atoms": "Si2–O1", "group": "O", "length_ang": 1.588, "bond_order": 1.01, "charge": -1.05, "hydrogen_bonds_accepted": 2}, {"atoms": "Si2–Si4", "group": "SiH(Si)(Si)", "length_ang": 2.369, "bond_order": 0.88, "charge": -0.07}, {"atoms": "Si2–Si11", "group": "SiH(Si)(Si)", "length_ang": 2.368, "bond_order": 0.87, "charge": -0.07}, {"atoms": "Si2–F13", "group": "F", "length_ang": 1.659, "bond_order": 0.56, "charge": -0.61, "hydrogen_bonds_accepted": 0}]}], "barrier": {"at_25_C_kJ_per_mol": {"ωB97M-V": 86.4, "PBE0-D3(BJ)": 80.1, "r²SCAN-D4": 66.7, "LC-ωPBE-D3(BJ)": 92.8, "ωB97M-V in C-PCM": 80.0}, "range_over_the_methods_kJ_per_mol": 26.1, "that_range_as_percent_of_ωB97M-V's_barrier": 30, "by_ωB97M-V_it_runs": "from the separate reactants to saddle 1", "its_parts_by_ωB97M-V_kJ_per_mol": {"energy_in_a_vacuum": -84.4, "the_continuum": 106.3, "zero_point_energy": 0.4, "thermal_enthalpy": -5.1, "minus_T_times_entropy": 69.3}, "the_same_rise_by_the_structures'_B3LYP-D4_kJ_per_mol": 98.0}, "rates": [{"celsius": 25, "barrier_by_ωB97M-V_kJ_per_mol": 86.4, "log10_of_the_rate_per_second_with_1_mol_per_L_of_etchant": {"ωB97M-V": -2.3, "PBE0-D3(BJ)": -1.2, "r²SCAN-D4": 1.1, "LC-ωPBE-D3(BJ)": -3.5, "ωB97M-V in C-PCM": -1.2}, "log10_of_the_dilute_rate_constant_from_the_separate_reactants_by_ωB97M-V_L_per_mol_s": -2.3}, {"celsius": 80, "barrier_by_ωB97M-V_kJ_per_mol": 98.6, "log10_of_the_rate_per_second_with_1_mol_per_L_of_etchant": {"ωB97M-V": -1.7, "PBE0-D3(BJ)": -0.8, "r²SCAN-D4": 1.2, "LC-ωPBE-D3(BJ)": -2.7, "ωB97M-V in C-PCM": -0.8}}], "net_reaction": {"about": "That bond's reaction with the neutral reagent, between separate molecules in the continuum with no explicit water, each at 1 mol/L but for water, which is pure. Against eight measured equilibria, ωB97M-V's net reactions are 28 kJ/mol (109%) too favourable for the four in which HF replaces a borate's OH, and 6 (47%) off on average for the rest. Against the NBS tables (Wagman et al., J. Phys. Chem. Ref. Data 11, Suppl. 2, 1982), ωB97M-V in SMD hydrates a lone HF 14 kJ/mol (43%) too weakly, and a water 4 kJ/mol (16%) too strongly, which by itself makes the side with HF too high.", "smiles": "F + O[SiH]1[SiH]2[SiH2][SiH]3[SiH2][SiH]([SiH2]2)[SiH2][SiH]1[SiH2]3 >> O[Si]1(F)[SiH]2[SiH2][SiH]3[SiH2][SiH]([SiH2]2)[SiH2][SiH]1[SiH2]3 + [H][H]", "free_energy_at_25_C_kJ_per_mol": {"ωB97M-V": -106.8, "PBE0-D3(BJ)": -96.6, "r²SCAN-D4": -112.7, "LC-ωPBE-D3(BJ)": -101.0, "CCSD(T)": -103.1, "ωB97M-V in C-PCM": -111.4}, "energy_without_thermal_terms_by_ωB97M-V_kJ_per_mol": -104.2}, "starts_in_the_search": 9114, "series": ["Si–H on cages cut from silicon, in which what changes is the site", "Si(OH)–H on an edge of a ten-atom cage cut from silicon and capped with H, as on a (100) face with each etchant"], "structures_ang": {"the separate cluster": ["O -1.976 -3.058 0.695", "Si -0.884 -2.355 -0.363", "Si 1.015 -1.841 0.912", "Si 2.613 -0.806 -0.463", "Si 1.733 1.164 -1.385", "Si 1.101 2.618 0.346", "Si -0.516 1.591 1.704", "Si 0.389 -0.368 2.629", "Si -2.395 1.059 0.401", "Si -1.772 -0.402 -1.326", "Si -0.151 0.630 -2.676", "H -2.850 -3.300 0.350", "H -0.534 -3.320 -1.445", "H 1.585 -3.091 1.494", "H 3.022 -1.736 -1.552", "H 3.824 -0.490 0.345", "H 2.763 1.818 -2.243", "H 0.550 3.876 -0.231", "H 2.293 2.974 1.164", "H -0.912 2.523 2.800", "H 1.577 -0.027 3.460", "H -0.615 -1.022 3.514", "H -2.979 2.306 -0.166", "H -3.434 0.418 1.254", "H -2.968 -0.747 -2.151", "H -0.719 1.867 -3.280", "H 0.240 -0.282 -3.787"], "the reactants' complex": ["O -1.791 -1.726 1.609", "Si -0.834 -0.390 1.812", "H -1.053 0.126 3.196", "Si -1.338 1.348 0.310", "Si -0.147 3.250 1.007", "Si 2.160 2.825 0.958", "Si 2.784 2.309 -1.244", "Si 1.610 0.411 -1.968", "Si -0.696 0.835 -1.889", "Si 2.111 -1.397 -0.560", "Si 1.459 -0.899 1.639", "Si 2.659 0.996 2.340", "F -3.209 -1.944 -0.419", "O -0.588 -4.175 0.850", "O -1.481 -3.392 -1.721", "O -4.629 -0.066 -1.541", "H -2.392 -1.788 0.784", "H -2.799 1.653 0.351", "H -0.458 4.399 0.110", "H -0.563 3.628 2.387", "H 2.904 4.031 1.426", "H 4.250 2.054 -1.309", "H 2.483 3.463 -2.138", "H 2.010 0.082 -3.368", "H -1.023 1.985 -2.779", "H -1.430 -0.354 -2.395", "H 3.578 -1.660 -0.593", "H 1.422 -2.619 -1.055", "H 1.798 -2.045 2.535", "H 4.123 0.721 2.288", "H 2.312 1.323 3.752", "H -0.804 -4.016 -0.096", "H -0.959 -3.377 1.282", "H -0.832 -2.782 -2.102", "H -2.158 -2.804 -1.283", "H -4.412 0.757 -1.079", "H -4.070 -0.760 -1.096"], "held point 1": ["O 1.424 2.328 -1.478", "Si 0.929 1.419 -0.138", "H 1.337 2.291 0.985", "Si 2.024 -0.658 -0.165", "Si 1.612 -1.577 -2.292", "Si -0.697 -1.896 -2.591", "Si -1.506 -3.364 -0.945", "Si -1.101 -2.450 1.182", "Si 1.222 -2.241 1.368", "Si -2.297 -0.440 1.255", "Si -1.394 1.095 -0.271", "Si -1.788 0.177 -2.401", "F 0.264 0.271 2.856", "O 0.270 4.872 -1.664", "O -0.807 2.552 3.259", "O 2.713 0.831 3.317", "H 1.353 1.932 -2.361", "H 3.496 -0.468 -0.009", "H 2.117 -0.664 -3.358", "H 2.323 -2.877 -2.442", "H -0.949 -2.469 -3.946", "H -2.965 -3.583 -1.153", "H -0.829 -4.685 -1.087", "H -1.617 -3.394 2.218", "H 1.784 -3.548 0.900", "H 1.713 -2.058 2.754", "H -3.664 -0.756 0.736", "H -2.493 0.106 2.619", "H -2.104 2.405 -0.181", "H -3.250 -0.006 -2.626", "H -1.283 1.092 -3.464", "H 0.716 3.998 -1.610", "H 0.959 5.512 -1.435", "H -0.414 1.641 3.086", "H -1.764 2.421 3.223", "H 2.916 1.584 2.745", "H 1.752 0.607 3.113"], "intermediate 1": ["O 1.038 2.261 1.629", "Si -0.513 2.035 0.997", "H -1.192 3.142 0.253", "Si 0.348 1.455 -1.364", "Si 1.548 -0.456 -2.030", "Si 0.356 -2.318 -1.259", "Si -1.613 -2.476 -2.525", "Si -2.832 -0.482 -2.319", "Si -1.484 1.366 -2.842", "Si -3.453 -0.304 -0.068", "Si -1.569 -0.053 1.316", "Si -0.176 -1.919 0.991", "F -1.177 2.639 2.495", "O 3.448 1.388 0.669", "O 1.491 0.914 3.960", "O 3.569 -0.410 2.755", "H 1.266 1.451 3.158", "H 1.159 2.600 -1.924", "H 2.917 -0.508 -1.427", "H 1.763 -0.586 -3.504", "H 1.131 -3.590 -1.379", "H -2.445 -3.628 -2.071", "H -1.262 -2.726 -3.953", "H -4.050 -0.552 -3.182", "H -2.344 2.582 -2.708", "H -1.111 1.290 -4.287", "H -4.214 -1.522 0.338", "H -4.372 0.857 0.119", "H -2.090 -0.198 2.715", "H 1.091 -1.752 1.761", "H -0.857 -3.120 1.557", "H 3.491 0.891 -0.162", "H 1.821 1.950 1.117", "H 2.808 -0.017 3.253", "H 0.715 0.354 4.112", "H 3.237 -1.263 2.435", "H 3.557 0.703 1.375"], "saddle 1": ["O 0.807 -2.687 -1.233", "Si 0.937 -1.051 -0.933", "H -1.053 -1.139 -0.428", "Si 1.055 -0.265 1.283", "Si -1.086 0.339 2.003", "Si -2.016 1.873 0.491", "Si -0.657 3.790 0.521", "Si 1.518 3.251 -0.186", "Si 2.413 1.652 1.284", "Si 1.418 2.423 -2.383", "Si 0.042 0.520 -2.438", "Si -2.104 1.127 -1.732", "F 2.567 -0.957 -1.356", "O 1.787 -4.289 0.944", "O -0.760 -3.986 2.110", "O -1.606 -3.314 -0.325", "H -0.091 -3.076 -1.054", "H 1.647 -1.288 2.194", "H -1.957 -0.854 2.184", "H -1.010 1.026 3.328", "H -3.387 2.254 0.944", "H -1.229 4.836 -0.374", "H -0.607 4.359 1.898", "H 2.362 4.483 -0.157", "H 3.801 1.309 0.865", "H 2.496 2.256 2.645", "H 2.792 2.089 -2.855", "H 0.891 3.498 -3.272", "H 0.004 -0.029 -3.827", "H -2.615 2.266 -2.555", "H -3.069 0.006 -1.898", "H 1.611 -3.771 0.133", "H 0.942 -4.206 1.442", "H -0.822 -3.178 2.641", "H -1.177 -3.748 1.234", "H -2.453 -3.445 -0.776", "H -1.390 -2.074 -0.361"], "the products' complex": ["O -0.200 -0.521 2.467", "Si 0.895 -0.160 1.375", "H 2.013 -3.554 3.192", "Si 0.691 2.054 0.558", "Si 2.426 2.559 -0.938", "Si 2.405 1.045 -2.731", "Si 0.346 1.209 -3.847", "Si -1.404 0.698 -2.368", "Si -1.351 2.224 -0.586", "Si -1.109 -1.493 -1.579", "Si 0.936 -1.676 -0.444", "Si 2.670 -1.146 -1.932", "F 2.421 -0.231 2.021", "O -2.018 1.140 3.399", "O -3.611 -1.136 3.891", "O -1.749 -2.650 2.408", "H -1.128 -1.858 2.390", "H 0.702 3.037 1.682", "H 2.281 3.945 -1.466", "H 3.740 2.482 -0.239", "H 3.511 1.372 -3.679", "H 0.169 2.589 -4.381", "H 0.322 0.270 -5.004", "H -2.709 0.804 -3.085", "H -1.546 3.602 -1.119", "H -2.480 1.944 0.347", "H -1.161 -2.436 -2.732", "H -2.228 -1.850 -0.661", "H 1.103 -3.082 0.031", "H 3.986 -1.266 -1.243", "H 2.682 -2.089 -3.085", "H -2.390 1.603 2.634", "H -1.298 0.550 3.016", "H -3.147 -0.277 3.775", "H -3.040 -1.759 3.388", "H -2.078 -2.728 1.500", "H 1.349 -3.213 3.044"]}, "run_times": ["search by a learned potential (OrbMol-v2) plus a model of solvation (37 atoms): 894 s on 32 vCPUs (AMD EPYC).", "convergence of saddles, with the descents to their ends, by B3LYP-D4 in C-PCM water, in PySCF, 2 runs (37 atoms): 2,936 to 2,988 s each on 16 vCPUs (AMD EPYC).", "relaxation of the lowest candidates by B3LYP-D4 in C-PCM water, in PySCF, 5 runs (27 to 37 atoms): 231 to 1,605 s each on 16 vCPUs (AMD EPYC).", "vibrations by B3LYP-D4 in C-PCM water, in PySCF, 12 runs (27 to 37 atoms): 805 to 1,567 s each on 32 vCPUs (AMD EPYC, Intel Xeon).", "search by a learned potential (OrbMol-v2) plus a model of solvation, 3 runs (10 to 27 atoms): 46 to 170 s each on 16 vCPUs (AMD EPYC, Intel Xeon).", "relaxation of the lowest candidates by B3LYP-D4 in C-PCM water, in PySCF, 3 runs (2 to 10 atoms): 12 to 149 s each on 4 vCPUs (AMD EPYC, Intel Xeon).", "vibrations by B3LYP-D4 in C-PCM water, in PySCF, 3 runs (2 to 10 atoms): 4 to 75 s each on 4 vCPUs (AMD EPYC, Intel Xeon).", "search by a learned potential (OrbMol-v2) plus a model of solvation, 2 runs (2 atoms): 11 to 13 s each on 4 vCPUs (AMD EPYC).", "def2-TZVPD single points in PySCF, in four functionals in SMD water, and in ωB97M-V also in C-PCM and a vacuum, 5 runs (37 atoms): 740 to 1,189 s each on 16 vCPUs (AMD EPYC, Intel Xeon).", "def2-TZVPD single points in PySCF, in four functionals in SMD water, and in ωB97M-V also in C-PCM and a vacuum, 2 runs (27 atoms): 542 to 688 s each on 8 vCPUs (AMD EPYC).", "def2-TZVPD single points in PySCF, in four functionals in SMD water, and in ωB97M-V also in C-PCM and a vacuum, 3 runs (2 to 10 atoms): 5 to 136 s each on 4 vCPUs (AMD EPYC, Intel Xeon)."]}